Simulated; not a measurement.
{"formula": "BaS", "space_group": "Fm-3m", "property": "the elastic constants, and the bulk, shear and Young's moduli", "method": {"name": "small strains, starting from the crystal as relaxed in r²SCAN+rVV10", "program": "our DFT code", "run_in": "r²SCAN+rVV10", "as_run": ["Our DFT code strained the relaxed crystal, in r²SCAN+rVV10."], "in_general": "The cell is strained slightly along each independent direction, its atoms are relaxed, and the elastic constants are read from the stresses, in the ground state's own method and magnetic order. The moduli are Hill's means for a dense polycrystal at 0 K. They say how a perfect crystal gives at first, and nothing of when it yields or breaks. Our DFT code, VASP or ABINIT gives the forces and stresses, and our own scripts fit the constants to them. Outside our DFT code they also relax the atoms, and they correct VASP's stress for its cutoff."}, "notes": ["Our DFT code strained the relaxed crystal, in r²SCAN+rVV10."], "values": {"bulk_modulus_in_GPa": 47, "shear_modulus_in_GPa": 27, "Young's_modulus_in_GPa": 67}, "structure": {"cell": {"a": 6.392}, "sites": [["Ba", "4a", 0, 0, 0], ["S", "4b", 0.5, 0.5, 0.5]], "relaxed_in": "r²SCAN+rVV10", "starting_structure": "a measured one from the Crystallography Open Database"}, "notes_on_the_results": {"notes": ["Elastic constants in GPa (atoms relaxed under strains of about 1%): C₁₁ = 106, C₁₂ = 17.1, C₄₄ = 18.6.", "A polycrystal, by Hill's mean: bulk modulus 46.7 GPa, shear modulus 26.6 GPa, Young's modulus 67.0 GPa, Poisson's ratio 0.26."]}, "run_times": {"this_calculation": ["Our DFT code, r²SCAN+rVV10 relaxation in a fixed cell for the elastic constants, 2 runs (2 atoms, 7×7×7 k-mesh, 1 step): 4 s each on 4 vCPUs (Intel Xeon)."]}}